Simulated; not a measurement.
{"formula": "BaAg2Al5", "space_group": "Immm", "property": "relaxed structure and formation energy", "method": {"name": "r²SCAN", "program": "dft", "known_error": "On alloys and other crystals with few anions or none in our tests, it missed measured formation enthalpies by 0.05 eV per atom and volumes by 1.5% on average. Its competing phases and elements may have used one too. Put on one zero, their energies agreed within 0.13 meV per atom in nine of ten, but about one magnetic run in fifty ended in another state."}, "notes": ["A learned potential took the relaxation's first steps, and DFT finished it. No distortion of lower symmetry was looked for, except any that an order of spins or orbitals brings, so the crystal may be unstable against one.", "The hull is built from a list of measured and predicted phases of these elements, in the same method. Most of those were relaxed by a learned potential and then loosely by DFT, which in a few left the potential's cell as it was.", "In our tests the cohesive energies of 22 transition metals missed by 0.4 eV per atom on average, and a compound carries its elements' errors in proportion.", "The states at the Fermi level are averaged over about 0.1 eV.", "A label such as Al1 counts that element's sites, in the structure's order.", "The formation energy is relative to bcc Ba, fcc Ag and fcc Al.", "Our list of phases has no other structure of this formula, so none was compared."], "structure": {"cell": {"a": 4.277, "b": 7.499, "c": 10.325}, "sites": [["Ba", "2a", 0, 0, 0], ["Ag", "4j", 0.5, 0, 0.2566], ["Al", "2d", 0.5, 0, 0.5], ["Al", "8l", 0, 0.1827, 0.3566]], "relaxed_in": "r²SCAN", "before_relaxation": {"source": "a calculated one from the Alexandria database", "space_group": "Immm", "cell": {"a": 4.33, "b": 7.516, "c": 10.412}, "sites": [["Ba", "2a", 0, 0, 0], ["Ag", "4j", 0.5, 0, 0.2564], ["Al", "2d", 0.5, 0, 0.5], ["Al", "8l", 0, 0.1833, 0.3584]]}}, "values": {"formation_energy_eV_per_atom": -0.199, "energy_above_hull_meV_per_atom": 20, "cohesive_energy_eV_per_atom": 3.42, "band_gap_eV": 0.0, "states_at_fermi_level_per_eV_per_atom": 0.3, "unenhanced_sommerfeld_coefficient_mJ_per_K2_per_mol_of_atoms": 0.71, "density_g_per_cm3": 4.89, "volume_Å3_per_atom": 20.7, "magnetic_order": "none", "dimensions_of_bonding": 3, "is_polar": false, "nearest_neighbours_Å": {"Ag–Al": 2.51, "Ba–Ag": 3.4}, "neighbours": {"Ba": "4 Ag at 3.40 Å and 14 Al (8 at 3.53, 2 at 3.75 and 4 at 3.93 Å)", "Ag": "7 Al (1 at 2.51, 2 at 2.65 and 4 at 2.74 Å) and 2 Ba at 3.40 Å", "Al1": "2 Ag at 2.51 Å (180° apart), 8 Al at 2.94 Å and 2 Ba at 3.75 Å", "Al2": "3 Ag (1 at 2.65 and 2 at 2.74 Å), 6 Al at 2.74 to 3.23 Å and 3 Ba (2 at 3.53 and 1 at 3.93 Å)"}, "lowest_mixture_of_other_formulas": [{"formula": "Ba2Ag5Al5", "space_group": "Amm2", "share_of_atoms": 0.6, "formation_energy_eV_per_atom": -0.306, "structure_is_from": "the Materials Project"}, {"formula": "Al", "share_of_atoms": 0.275}, {"formula": "BaAl4", "space_group": "I4/mmm", "share_of_atoms": 0.125, "formation_energy_eV_per_atom": -0.28, "structure_is_from": "the Materials Project"}], "energy_above_that_mixture_meV_per_atom": 20}, "notes_on_the_results": {"notes": ["The relaxed crystal is itself among the listed phases, one from Alexandria.", "No moments survive from a start with parallel spins."]}, "run_times": {"relaxation_and_ground_state": ["The learned potential PET-MAD, first guess at the structure, which DFT may not use (8 atoms): 11 s on 4 vCPUs (AMD EPYC).", "r²SCAN single point, 4 runs (8 atoms): from 9 s (72 k-points, spin-polarised) to 17 s (540 k-points) on 4 vCPUs (AMD EPYC), summing to 48 s.", "r²SCAN relaxation, 2 runs (8 atoms): 8 s (288 k-points, 6 steps) and 14 s (540 k-points, 4 steps) on 16 vCPUs (AMD EPYC).", "r²SCAN single point with band energies (8 atoms, 288 k-points, bands at 228 k-points): 15 s on 16 vCPUs (AMD EPYC).", "Together these used 14 vCPU-minutes."]}}